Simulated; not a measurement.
{"material": "I4/mcm TiSb₂(112) on Pnma GeSe(100)", "family": "metals on semiconductors and insulators", "design": {"substrate": "GeSe", "film": "TiSb2", "fit": 1}, "method": "One abrupt interface between two stoichiometric slabs in vacuum, at 0 K, with the film strained to the substrate. Indices are on the axes of each space group's standard setting. Each crystal was relaxed beforehand in r²SCAN+rVV10 in VASP. The learned potential PET-MAD ranked its faces and endings, and with D3 chose the arrangement, and but for magnetic metals and some other magnets set the film's thinning and inner displacements and each slab's far face, which DFT holds as they are. r²SCAN+rVV10 in our DFT code (PAW, 480 eV, dipole correction) relaxed up to 6 Å on each side of the interface, and the same atoms of each slab alone, for up to three pairs of endings. The values are those of the pair with the highest work of separation less the cost of its two cuts, which is the potential's less what the bare slabs gain in DFT. Band edges are those of the unstrained bulk crystals in HSE06, plus any spin–orbit shift from r²SCAN in VASP, lined up by the atoms' potentials in each slab's middle, and followed to the interface along any field there.", "check_against_measurements": {"summary": "The barriers were compared with published measurements on 249 pairs, whatever face was measured and with a pair's two barriers related by its measured gap, and were 0.45 eV off for electrons and 0.53 for holes (root mean square), with the largest misses on wide gaps. Their differences between two substrates under one metal beat predicting none, though for electrons only narrowly without the gaps of over 5 eV, but those between two metals on one substrate didn't: they were 0.44 eV off against 0.38, though 70% of those measured at 0.2 eV or more had the right sign. The works were compared with those of 62 pairs, mostly from liquid drops on ceramics or glass and then raised by 28% (the median by which the solid metals' calculated surface energies exceed their liquids' measured surface tensions), and were 0.76 J/m² too high on average, most of all on nitrides, SiC and diamond, and their differences were worse than predicting none (1.04 against 0.54 J/m²). The dipole is unchecked. Where two metals' barriers were calculated to differ by 0.65 eV or more, the measured difference was typically a third of that, so a ranking of metals is the calculation's, and may not hold in real contacts. The 25 electron barriers that were calculated at 0.6 eV or less, with 1.5 eV or more for holes, were 0.5 eV too low on average. About a fifth of the library was added after this comparison: most of its magnets, ordered alloys and semimetals, every crystal of over 24 atoms, and those with Pr, Nd or a noble gas. Eleven electron barriers with those metals, seven of them Cr's, were then 0.77 eV off, or 0.43 without Cr on BN, which was 2.2 eV too low. Three more were stopped unfinished.", "properties": {"electron barrier": {"bar": "missed, with an error in a change of substrate of 0.63 eV, against a bar of 0.40 and 1.31 for predicting no change", "least_change_taken_as_resolved": "0.65 eV"}, "hole barrier": {"bar": "missed, with an error in a change of substrate of 0.80 eV, against a bar of 0.40 and 1.71 for predicting no change", "least_change_taken_as_resolved": "0.8 eV"}}, "failed": {"a barrier's change between two metals on one substrate": "an error of 0.44 eV, against a bar of 0.40 and 0.38 for predicting no change", "work of separation": "an error in a change of 1.04 J/m², against a bar of 0.45 and 0.54 for predicting no change"}}, "known_limit": "Against measurements of liquid metals on crystals with a gap, this method's works of separation did worse than predicting no change. They are those of ideal, clean faces, and can be many times the measured ones, above all on diamond, SiC and nitrides.", "warnings": ["Nothing tests how far the two crystals would react in time, or whether this interface could be grown. Other faces, endings or oxygen contents can give very different values."], "caution": "Some of these results are doubtful; see the notes after them.", "substrate": {"formula": "GeSe", "space_group": "Pnma", "lattice_lengths_A": [10.904, 3.785, 4.571], "face": "(100)", "cells_in_the_ending": 1, "outer_planes_before_relaxing": "GeSe, GeSe at 2.6 Å", "on_the_relaxed_bare_face": "each element's outermost atom lies at a depth of 0.0 Å for Ge and 0.2 Å for Se", "hse06_gap_eV": 1.33, "r2scan_rvv10_gap_without_spin_orbit_coupling_eV": 1.04, "spin_orbit_coupling_included": true, "bare_ionisation_energy_eV": 4.96, "bare_electron_affinity_eV": 3.63}, "film": {"formula": "TiSb2", "space_group": "I4/mcm", "lattice_lengths_A": [6.677, 6.677, 5.785], "face": "(112)", "cells_in_the_ending": 1, "outer_planes_before_relaxing": "Sb, Ti₂Sb₂ at 0.7 Å, Sb at 1.5 Å, Sb at 2.5 Å", "on_the_relaxed_bare_face": "each element's outermost atom lies at a depth of 0.0 Å for Sb and 0.8 Å for Ti", "note": "The lattice lengths are the unstrained crystal's, and the bare levels the strained film's.", "bare_work_function_eV": 4.51}, "fit": "2 cells of TiSb₂(112) on 6 of GeSe(100), with [1-10] along [001], in 103.8 Å² and 180 atoms; the film is strained by +2.5% and −3.2% in the plane and +0.5% along its normal", "values": {"electron_barrier_eV": 0.45, "hole_barrier_eV": 0.88, "work_of_separation_J_per_m2": 0.6, "shortest_distance_across_A": 2.63, "interface_dipole_eV": 0.43}, "standard_errors": {"work_of_separation_J_per_m2": 0.02, "electron_barrier_eV": 0.03, "hole_barrier_eV": 0.03, "interface_dipole_eV": 0.14, "shortest_distance_across_A": 0.04}, "definitions": {"electron_barrier_eV": "The substrate's conduction edge less the Fermi level.", "hole_barrier_eV": "The Fermi level less the substrate's valence edge.", "work_of_separation_J_per_m2": "The energy to part the interface into two relaxed slabs, with the film still strained.", "shortest_distance_across_A": "The shortest distance between an atom of the substrate and one of the film.", "interface_dipole_eV": "How far joining raises the film's levels against the substrate's, from where a common vacuum level puts them.", "standard_errors": "Rough allowances for tied endings, a field in a slab, charge in r²SCAN's bands or a semimetal's gap on the k-mesh. They aren't statistical, and leave out the method's own error."}, "search": ["the learned potential PET-MAD, with D3's dispersion, relaxed 32 placings of 3 pairs of endings, and has a work of separation of 0.65 J/m² for this one", "GeSe ends, before relaxing and in one cell of its face, in GeSe, GeSe at 2.6 Å", "TiSb₂ ends, before relaxing and in one cell of its face, in Sb, Ti₂Sb₂ at 0.7 Å, Sb at 1.5 Å, Sb at 2.5 Å"], "other_endings": ["in the same DFT with TiSb₂ ending in TiSb, Sb at 0.7 Å, Sb at 1.7 Å, Ti₂Sb₂ at 2.5 Å (the cut goes through a plane of Ti₂Sb₂, and leaves it partly filled, with TiSb), which ranks 0.00 J/m² behind: electron barrier 0.51 eV, hole barrier 0.82 eV, dipole +0.14 eV and work of separation 0.56 J/m², with a bare work function of 4.28 eV for TiSb₂ and Ti–Se nearest across (its joined cell's furthest atom, of Sb, moved 1.02 Å)", "in the same DFT with TiSb₂ ending in Sb, Sb at 1.0 Å, Ti₂Sb₂ at 1.7 Å, Sb at 2.5 Å, which ranks 0.21 J/m² behind: electron barrier 0.72 eV, hole barrier 0.61 eV, dipole +0.49 eV and work of separation 0.41 J/m², with a bare work function of 4.84 eV for TiSb₂ and Sb–Ge nearest across (its joined cell's furthest atom, of Sb, moved 0.47 Å)", "another pair of endings ties with the first, in this ranking or in the potential's alone, so its values could have come first"], "bonding": "shortest distance across 2.63 Å (Ti–Se, the film's atom first); contacts within 1.17 times their covalent radii and 0.7 Å of both atoms' shortest: Ti–Se 1.9 per nm² at 2.63–2.64 Å, Sb–Ge 3.9 per nm² at 2.87–3.02 Å, Ti–Ge 1.9 per nm² at 3.01–3.13 Å", "structure": {"cell_A": [[0.0, 9.142, 0.0], [-11.356, 0.0, 0.0], [0.0, 0.0, 51.84]], "symbols": "Ge Se Se Ge Ge Se Se Ge Ge Se Se Ge Ge Se Se Ge Ge Se Se Ge Ge Se Se Ge Ge Se Se Ge Ge Se Se Ge Ge Se Se Ge Ge Se Se Ge Ge Se Se Ge Ge Se Se Ge Ge Se Se Ge Ge Se Se Ge Ge Se Se Ge Ge Se Se Ge Ge Se Se Ge Ge Se Se Ge Ge Se Se Ge Ge Se Se Ge Ge Se Se Ge Ge Se Se Ge Ge Se Se Ge Ge Se Se Ge Ge Se Se Ge Ge Se Se Ge Ge Se Se Ge Ge Se Se Ge Ge Se Se Ge Ge Se Se Ge Sb Ti Ti Sb Sb Sb Sb Ti Ti Sb Sb Sb Sb Ti Ti Sb Sb Sb Sb Ti Ti Sb Sb Sb Sb Ti Ti Sb Sb Sb Sb Ti Ti Sb Sb Sb Sb Ti Ti Sb Sb Sb Sb Ti Ti Sb Sb Sb Sb Ti Ti Sb Sb Sb Sb Ti Ti Sb Sb Sb", "substrate_atoms": 120, "positions_from_the_learned_potential_A": [[-4.74, 2.82, 6.7], [-6.63, 4.54, 6.92], [-4.73, 2.26, 9.18], [-6.63, 0.55, 9.39], [-4.73, 4.04, 12.22], [-6.62, 2.34, 12.49], [-4.73, 0.05, 14.72], [-6.62, 1.75, 14.98], [-4.73, 2.82, 17.67], [-6.62, 4.52, 17.94], [-4.73, 2.23, 20.17], [-6.62, 0.53, 20.44], [-4.73, 4.04, 23.12], [-6.62, 2.34, 23.39], [-4.73, 0.05, 25.62], [-6.62, 1.75, 25.89], [-4.69, 2.96, 28.71], [-6.6, 4.62, 28.86], [-4.67, 2.32, 31.21], [-6.57, 0.63, 31.62], [-4.74, 7.39, 6.7], [-6.63, 9.11, 6.92], [-4.73, 6.83, 9.18], [-6.63, 5.12, 9.39], [-4.73, 8.61, 12.22], [-6.62, 6.91, 12.49], [-4.73, 4.62, 14.72], [-6.62, 6.33, 14.98], [-4.73, 7.39, 17.67], [-6.62, 9.09, 17.94], [-4.73, 6.81, 20.17], [-6.62, 5.1, 20.44], [-4.73, 8.61, 23.12], [-6.62, 6.91, 23.39], [-4.73, 4.62, 25.62], [-6.62, 6.33, 25.89], [-4.84, 7.55, 28.54], [-6.66, 0.2, 28.91], [-4.87, 6.98, 31.04], [-6.53, 4.98, 31.56], [-0.95, 2.82, 6.7], [-2.84, 4.54, 6.92], [-0.95, 2.26, 9.18], [-2.84, 0.55, 9.39], [-0.95, 4.04, 12.22], [-2.84, 2.34, 12.49], [-0.95, 0.05, 14.72], [-2.84, 1.75, 14.98], [-0.95, 2.82, 17.67], [-2.84, 4.52, 17.94], [-0.95, 2.23, 20.17], [-2.84, 0.53, 20.44], [-0.95, 4.04, 23.12], [-2.84, 2.34, 23.39], [-0.95, 0.05, 25.62], [-2.84, 1.75, 25.89], [-0.93, 2.99, 28.73], [-2.8, 4.67, 29.25], [-0.92, 2.28, 31.26], [-2.81, 0.55, 31.3], [-0.95, 7.39, 6.7], [-2.84, 9.11, 6.92], [-0.95, 6.83, 9.18], [-2.84, 5.12, 9.39], [-0.95, 8.61, 12.22], [-2.84, 6.91, 12.49], [-0.95, 4.62, 14.72], [-2.84, 6.33, 14.98], [-0.95, 7.39, 17.67], [-2.84, 9.09, 17.94], [-0.95, 6.81, 20.17], [-2.84, 5.1, 20.44], [-0.95, 8.61, 23.12], [-2.84, 6.91, 23.39], [-0.95, 4.62, 25.62], [-2.84, 6.33, 25.89], [-0.91, 7.49, 28.63], [-2.84, 0.03, 28.82], [-0.87, 7.07, 31.17], [-2.86, 5.62, 31.65], [-8.52, 2.82, 6.7], [-10.41, 4.54, 6.92], [-8.52, 2.26, 9.18], [-10.41, 0.55, 9.39], [-8.52, 4.04, 12.22], [-10.41, 2.34, 12.49], [-8.52, 0.05, 14.72], [-10.41, 1.75, 14.98], [-8.52, 2.82, 17.67], [-10.41, 4.52, 17.94], [-8.52, 2.23, 20.17], [-10.41, 0.53, 20.44], [-8.52, 4.04, 23.12], [-10.41, 2.34, 23.39], [-8.52, 0.05, 25.62], [-10.41, 1.75, 25.89], [-8.48, 3.2, 28.04], [-10.38, 4.67, 28.88], [-8.51, 2.33, 31.86], [-10.35, 0.63, 31.38], [-8.52, 7.39, 6.7], [-10.41, 9.11, 6.92], [-8.52, 6.83, 9.18], [-10.41, 5.12, 9.39], [-8.52, 8.61, 12.22], [-10.41, 6.91, 12.49], [-8.52, 4.62, 14.72], [-10.41, 6.33, 14.98], [-8.52, 7.39, 17.67], [-10.41, 9.09, 17.94], [-8.52, 6.81, 20.17], [-10.41, 5.1, 20.44], [-8.52, 8.61, 23.12], [-10.41, 6.91, 23.39], [-8.52, 4.62, 25.62], [-10.41, 6.33, 25.89], [-8.5, 7.85, 28.06], [-10.41, 0.16, 28.83], [-8.47, 6.52, 31.76], [-10.51, 5.05, 31.5], [-1.19, 8.39, 45.14], [-2.22, 1.6, 44.23], [-2.2, 6.03, 44.23], [-10.65, 2.38, 44.48], [-10.63, 5.26, 44.49], [-9.54, 8.39, 43.79], [-2.2, 3.82, 42.58], [-9.42, 6.12, 41.86], [-9.42, 1.51, 41.86], [-0.87, 6.97, 41.9], [-0.86, 0.66, 41.91], [-11.04, 3.82, 41.15], [-9.41, 8.39, 40.14], [-11.01, 1.53, 39.4], [-11.01, 6.11, 39.39], [-2.5, 2.41, 39.39], [-2.49, 5.23, 39.4], [-1.25, 8.39, 38.68], [-10.99, 3.81, 37.63], [-1.25, 6.12, 36.92], [-1.27, 1.52, 36.95], [-9.76, 6.97, 36.88], [-9.76, 0.67, 36.89], [-2.83, 3.81, 36.18], [-1.24, 8.4, 35.11], [-2.8, 1.57, 34.55], [-2.79, 5.99, 34.48], [-11.3, 2.4, 34.54], [-0.0, 5.23, 34.37], [-9.95, 8.47, 33.93], [-6.87, 8.39, 45.14], [-7.9, 1.6, 44.23], [-7.88, 6.03, 44.23], [-4.97, 2.38, 44.48], [-4.95, 5.26, 44.49], [-3.86, 8.39, 43.79], [-7.88, 3.82, 42.58], [-3.75, 6.12, 41.86], [-3.74, 1.51, 41.86], [-6.55, 6.97, 41.9], [-6.54, 0.66, 41.91], [-5.36, 3.82, 41.15], [-3.73, 8.39, 40.14], [-5.34, 1.53, 39.4], [-5.33, 6.11, 39.39], [-8.18, 2.41, 39.39], [-8.17, 5.23, 39.4], [-6.94, 8.39, 38.66], [-5.33, 3.81, 37.65], [-6.93, 6.12, 36.9], [-6.94, 1.52, 36.93], [-4.08, 6.95, 36.89], [-4.09, 0.64, 36.91], [-8.5, 3.84, 36.11], [-6.88, 8.39, 35.01], [-8.44, 1.62, 34.41], [-8.5, 6.12, 34.39], [-5.64, 2.37, 34.48], [-5.67, 5.2, 34.36], [-4.12, 8.34, 33.89]], "relaxed_positions_A": [[-4.74, 2.82, 6.7], [-6.63, 4.54, 6.92], [-4.73, 2.26, 9.18], [-6.63, 0.55, 9.39], [-4.73, 4.04, 12.22], [-6.62, 2.34, 12.49], [-4.73, 0.05, 14.72], [-6.62, 1.75, 14.98], [-4.73, 2.82, 17.67], [-6.62, 4.52, 17.94], [-4.73, 2.23, 20.17], [-6.62, 0.53, 20.44], [-4.73, 4.04, 23.12], [-6.62, 2.34, 23.39], [-4.73, 0.05, 25.62], [-6.62, 1.75, 25.89], [-4.72, 2.96, 28.66], [-6.64, 4.62, 28.79], [-4.6, 2.5, 31.17], [-6.45, 0.9, 32.15], [-4.74, 7.39, 6.7], [-6.63, 9.11, 6.92], [-4.73, 6.83, 9.18], [-6.63, 5.12, 9.39], [-4.73, 8.61, 12.22], [-6.62, 6.91, 12.49], [-4.73, 4.62, 14.72], [-6.62, 6.33, 14.98], [-4.73, 7.39, 17.67], [-6.62, 9.09, 17.94], [-4.73, 6.81, 20.17], [-6.62, 5.1, 20.44], [-4.73, 8.61, 23.12], [-6.62, 6.91, 23.39], [-4.73, 4.62, 25.62], [-6.62, 6.33, 25.89], [-4.84, 7.55, 28.54], [-6.66, 0.1, 28.96], [-4.82, 6.95, 31.02], [-6.51, 5.03, 31.57], [-0.95, 2.82, 6.7], [-2.84, 4.54, 6.92], [-0.95, 2.26, 9.18], [-2.84, 0.55, 9.39], [-0.95, 4.04, 12.22], [-2.84, 2.34, 12.49], [-0.95, 0.05, 14.72], [-2.84, 1.75, 14.98], [-0.95, 2.82, 17.67], [-2.84, 4.52, 17.94], [-0.95, 2.23, 20.17], [-2.84, 0.53, 20.44], [-0.95, 4.04, 23.12], [-2.84, 2.34, 23.39], [-0.95, 0.05, 25.62], [-2.84, 1.75, 25.89], [-0.9, 3.03, 28.57], [-2.81, 4.68, 29.06], [-0.88, 2.38, 31.04], [-2.79, 0.73, 31.31], [-0.95, 7.39, 6.7], [-2.84, 9.11, 6.92], [-0.95, 6.83, 9.18], [-2.84, 5.12, 9.39], [-0.95, 8.61, 12.22], [-2.84, 6.91, 12.49], [-0.95, 4.62, 14.72], [-2.84, 6.33, 14.98], [-0.95, 7.39, 17.67], [-2.84, 9.09, 17.94], [-0.95, 6.81, 20.17], [-2.84, 5.1, 20.44], [-0.95, 8.61, 23.12], [-2.84, 6.91, 23.39], [-0.95, 4.62, 25.62], [-2.84, 6.33, 25.89], [-0.88, 7.51, 28.64], [-2.84, 0.02, 28.85], [-0.89, 7.02, 31.14], [-2.85, 5.48, 31.53], [-8.52, 2.82, 6.7], [-10.41, 4.54, 6.92], [-8.52, 2.26, 9.18], [-10.41, 0.55, 9.39], [-8.52, 4.04, 12.22], [-10.41, 2.34, 12.49], [-8.52, 0.05, 14.72], [-10.41, 1.75, 14.98], [-8.52, 2.82, 17.67], [-10.41, 4.52, 17.94], [-8.52, 2.23, 20.17], [-10.41, 0.53, 20.44], [-8.52, 4.04, 23.12], [-10.41, 2.34, 23.39], [-8.52, 0.05, 25.62], [-10.41, 1.75, 25.89], [-8.47, 3.18, 28.05], [-10.34, 4.69, 28.81], [-8.52, 2.39, 31.89], [-10.34, 0.68, 31.37], [-8.52, 7.39, 6.7], [-10.41, 9.11, 6.92], [-8.52, 6.83, 9.18], [-10.41, 5.12, 9.39], [-8.52, 8.61, 12.22], [-10.41, 6.91, 12.49], [-8.52, 4.62, 14.72], [-10.41, 6.33, 14.98], [-8.52, 7.39, 17.67], [-10.41, 9.09, 17.94], [-8.52, 6.81, 20.17], [-10.41, 5.1, 20.44], [-8.52, 8.61, 23.12], [-10.41, 6.91, 23.39], [-8.52, 4.62, 25.62], [-10.41, 6.33, 25.89], [-8.41, 7.81, 28.1], [-10.34, 0.13, 28.81], [-8.48, 6.53, 31.82], [-10.53, 5.06, 31.5], [-1.24, 8.35, 45.15], [-2.27, 1.56, 44.24], [-2.26, 5.98, 44.24], [-10.71, 2.33, 44.49], [-10.69, 5.21, 44.5], [-9.59, 8.35, 43.8], [-2.26, 3.77, 42.59], [-9.48, 6.08, 41.87], [-9.48, 1.47, 41.87], [-0.93, 6.93, 41.91], [-0.92, 0.61, 41.93], [-11.09, 3.77, 41.16], [-9.46, 8.35, 40.15], [-11.07, 1.48, 39.41], [-11.06, 6.06, 39.41], [-2.55, 2.36, 39.4], [-2.55, 5.19, 39.41], [-1.29, 8.34, 38.69], [-11.0, 3.77, 37.65], [-1.24, 6.07, 36.94], [-1.26, 1.48, 36.98], [-9.75, 6.92, 36.94], [-9.74, 0.64, 36.91], [-2.82, 3.77, 36.21], [-1.28, 8.34, 35.11], [-2.8, 1.54, 34.59], [-2.78, 5.94, 34.5], [-11.45, 2.35, 34.43], [-0.05, 5.18, 34.33], [-9.92, 8.43, 34.02], [-6.92, 8.35, 45.15], [-7.95, 1.56, 44.24], [-7.94, 5.98, 44.24], [-5.03, 2.33, 44.49], [-5.01, 5.21, 44.5], [-3.91, 8.35, 43.8], [-7.93, 3.77, 42.59], [-3.8, 6.08, 41.87], [-3.8, 1.47, 41.87], [-6.61, 6.93, 41.91], [-6.6, 0.61, 41.93], [-5.41, 3.77, 41.16], [-3.78, 8.35, 40.15], [-5.39, 1.48, 39.41], [-5.39, 6.06, 39.41], [-8.23, 2.36, 39.4], [-8.22, 5.19, 39.41], [-6.97, 8.34, 38.68], [-5.34, 3.77, 37.66], [-6.93, 6.07, 36.93], [-6.93, 1.48, 36.93], [-4.08, 6.9, 36.93], [-4.08, 0.6, 36.98], [-8.52, 3.8, 36.14], [-6.93, 8.36, 35.04], [-8.49, 1.64, 34.41], [-8.52, 6.05, 34.42], [-5.66, 2.36, 34.49], [-5.7, 5.19, 34.34], [-4.13, 8.31, 33.95]], "largest_force_eV_per_A": 0.052}, "notes_on_the_results": {"warnings": ["The calculated cell of GeSe differs in shape from its measured one by over 5%, so the fit and the strains may not be the real crystal's."]}, "run_times": ["structure search with the learned potential PET-MAD and D3 (180 atoms): 280 s on 16 vCPUs (Intel Xeon).", "r²SCAN+rVV10 potentials and edges of a bulk crystal in our DFT code (8 atoms): 7 s on 16 vCPUs (AMD EPYC).", "HSE06 band edges of a bulk crystal in our DFT code (8 atoms): 10 s on 16 vCPUs (AMD EPYC).", "r²SCAN+rVV10 relaxation of a slab in our DFT code, 7 runs (60 to 180 atoms): 129 to 1,902 s each on 16 vCPUs (AMD EPYC, Intel Xeon).", "r²SCAN+rVV10 single point of a slab in our DFT code, 3 runs (180 atoms): 416 to 668 s each on 60 vCPUs (AMD EPYC).", "r²SCAN+rVV10 single point of a slab in our DFT code, 4 runs (60 to 120 atoms): 112 to 422 s each on 16 vCPUs (Intel Xeon)."]}